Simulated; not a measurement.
{"formula": "Ca2Pt2In3Sn", "space_group": "Cm", "property": "Mössbauer parameters", "of": {"nucleus": "119Sn"}, "method": {"name": "r²SCAN", "program": "dft", "known_error": "In our tests its isomer shifts missed 27 measured ones by 0.12 mm/s on average, and its splittings were typically a quarter off, and too large for tin(II)."}, "notes": ["The parameters are for atoms at rest. Velocities are for the γ ray of 23.87 keV. The splitting has the sign of eQVzz, for the excited level's tabulated quadrupole moment Q of −132 mb (Stone, IAEA, INDC(NDS)-0833, 2021).", "The isomer shift is against CaSnO₃ or SnO₂, from the density at the nucleus by a straight line that is fitted to the measured shifts of 27 sites. How well it ranks similar crystals hasn't been tested.", "Spin–orbit coupling is left out, which can move the gradients at and beside Pt, In and Sn. In our tests it moved some heavy elements' by next to nothing, and Bi's in Bi₂Se₃ by over half."], "structure": {"cell": {"a": 10.645, "b": 4.44, "c": 7.666, "beta": 90.36}, "sites": [["Ca", "2a", 0, 0, 0], ["Ca", "2a", 0.1383, 0, 0.5001], ["Pt", "2a", 0.2817, 0, 0.9941], ["Pt", "2a", 0.8557, 0, 0.5029], ["In", "2a", 0.4246, 0, 0.2983], ["In", "2a", 0.4296, 0, 0.6973], ["In", "2a", 0.7123, 0, 0.2], ["Sn", "2a", 0.713, 0, 0.8001]], "relaxed_in": "r²SCAN", "starting_structure": "a calculated one from the Open Quantum Materials Database"}, "values": {"sites": {"Sn": {"isomer_shift_mm_per_s": 1.8, "quadrupole_splitting_mm_per_s": -0.91, "Vzz_1e21_V_per_m2": 10.8, "asymmetry": 0.29, "Vzz_axis": "along a"}}}, "ground_state": {"method": "r²SCAN", "program": "dft", "energy_above_hull_meV_per_atom": 0, "magnetic_order": "none"}, "notes_on_the_results": {"notes": ["By Löwdin's projections, Sn's valence shell holds 1.35 s and 2.84 p electrons, of which the p orbital along the axis of Vzz holds 0.86 electrons, and the two across it 0.99 each on average. These counts move charge from anions to cations, so they compare only between sites with like neighbours, and to about 0.03 electron. In our tests an imbalance of under 0.2 electron followed the gradient poorly. In a few test crystals an s electron was worth about +3.6 mm/s of shift, and a p electron −0.4."]}, "run_times": {"this_property": ["r²SCAN single point with electric field gradients, 2 runs (8 atoms): 38 s (980 k-points) and 50 s (2,240 k-points) on 16 vCPUs (AMD EPYC).", "r²SCAN single point (8 atoms, 540 k-points): 24 s on 16 vCPUs (AMD EPYC).", "Together these used 30 vCPU-minutes."]}}